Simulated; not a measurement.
{"formula": "Rb2VF5", "space_group": "P4/mmm", "property": "band gap", "method": {"name": "HSE06, without phonons or spin–orbit coupling", "program": "dft", "known_error": "In our tests on 44 magnetic insulators of 3d metals, HSE06 missed the measured gap, mostly an edge of absorption, by 0.7 eV on average, and was usually too wide."}, "notes": ["Whether the gap is direct is judged in the zone of the magnetic cell, which is twice as large as the crystal's primitive cell and folds its bands.", "Excitations within a partly filled d shell can absorb light far below this gap.", "The remaining notes are on the crystal's structure and ground state.", "r²SCAN+U can choose the wrong magnetic order, or give one to a crystal that really has none."], "values": {"band_gap_eV": 3.78, "gap_type": "indirect, but nearly direct", "least_direct_gap_eV": 3.79, "sizes_of_the_largest_moments_within_atomic_spheres_μB": {"V": 1.52}}, "structure": {"cell": {"a": 6.173, "c": 3.994}, "sites": [["Rb", "2e", 0, 0.5, 0.5], ["V", "1a", 0, 0, 0], ["F", "1b", 0, 0, 0.5], ["F", "4j", 0.2189, 0.2189, 0]], "relaxed_in": "r²SCAN+U (U = 1 eV on V)", "starting_structure": "a calculated one, made by putting other elements into a structure from the Materials Project or the Crystallography Open Database and relaxing it with the learned potential PET-OMat"}, "ground_state": {"method": "r²SCAN+U", "program": "dft", "energy_above_hull_meV_per_atom": 0, "band_gap_eV": 2.03, "magnetic_order": "antiferromagnetic"}, "run_times": {"this_property": ["HSE06 single point with band energies (16 atoms, 3×3×3 k-mesh, bands at 5 k-points, spin-polarised): 20 s on 16 vCPUs (AMD EPYC)."]}}